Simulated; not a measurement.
{"material": "amorphous SiO₂/largely crystalline HfO₂ with an oxide layer of Tm, at 10.9×10¹⁴ cations/cm²", "family": "thinner and thicker dipole layers between amorphous silica and largely crystalline hafnia", "design": {"dopant": "Tm", "codopant": null, "share": 50, "cations": 12}, "added_cations_1e14_per_cm2": {"Tm": 10.88}, "method": "Learned potentials made this structure. NEP89 quenched the two films, and PET-MAD relaxed them, and then, with every mass set to 25 u, melted the middle of the stack at 5000 K, held it at 3200 K for 4.5 ps, cooled it to 1400 K in 9 ps and then to 100 K, and relaxed it. r²SCAN in our DFT code at 500 eV (PAW, Γ point, dipole correction) then relaxed it for up to 12 steps, towards 0.12 eV/Å. Atoms tagged 0 stayed where the potentials put them, and those tagged 2 moved as one body. The undoped stacks' and crystalline oxides' values were calculated beforehand in our DFT code, with the same PAW files. A threshold shift is the vacuum step of a blank, which is the same stack with a layer of HfO₂, less this stack's. The learned potential is poor for open 4f shells, so it melted Lu in place of Tm, and only the DFT relaxation tells the two apart. There Tm is trivalent, with its 4f electrons held in the core, so their levels are left out of the gap. The blank's layer has as many cations as this one. What HSE06 adds to the blank is taken from a blank with eight. No cell was tested for whether bonds still join the silica to the hafnia.", "check_against_measurements": "At this dose the method failed its check. With La, Al and Y, mean shifts from the blank were 0.37 V off, where predicting no shift gives 0.29, though the three came out in the measured order. From the stack with no layer, which wasn't the check's zero, they were 0.20 V off. The measured values were interpolated or scaled from other doses, and the other elements and quantities are unchecked at this one. No measured shift was compared for Tm.", "limits": "There is no silicon channel, gate metal or fixed charge, and the layer was put at the interface by hand. The potentials have no explicit long-range electrostatics. PET-MAD's energies favour large dipoles more than r²SCAN's do, so it probably exaggerates differences between layers. The slab's free faces can set its gap. The melt's height is fixed by an assumed volume for each oxide, which the added thickness mostly repeats.", "note": "This is one small glass. Its step scatters from glass to glass by 0.6 to 1.2 V, depending on the layer, so only the mean of many is a prediction. A state's shares are as our DFT code divides it among the atoms, and another division would give other shares.", "caution": "Some of these results are doubtful; see the notes after them.", "zero_of_the_shifts": "The blank only adds HfO₂ to HfO₂, which should shift nothing, yet its vacuum step lies 0.41 ± 0.05 V from that of the stack with no layer, for an unknown cause. So the zero of these shifts is unsure by about that much, and those from the blank were mostly more negative than the measured ones. This layer's mean shift is negative from the blank and positive from the stack with no layer, so the calculation doesn't show which way it moves a threshold.", "threshold_shift_of_all_cells_V": {"mean": -0.392, "standard_error": 0.08, "cells": 128, "mean_from_the_stack_with_no_layer": 0.018}, "r2SCAN": {"vacuum_step_hafnia_less_silica_eV": -0.673, "slab_gap_eV": 4.31, "highest_filled_state_shares": {"O": 0.96, "Si": 0.0, "Hf": 0.03, "Tm": 0.01}, "lowest_empty_state_shares": {"O": 0.63, "Si": 0.06, "Hf": 0.17, "Tm": 0.14}, "threshold_shift_V": -1.137, "largest_force_left_eV_per_angstrom": 0.347, "dopants": {"Tm": {"effective_coordination_number": 4.98, "oxygen_bond_angstrom": 2.198, "share_of_its_oxygens_on_Si": 0.5, "share_of_its_oxygens_on_Hf": 0.55}}, "Si_O_Si_bridges": 38, "oxygens_on_one_Si": 20, "O_O_bonds": 0}, "structure_from_the_learned_potentials": {"cell_angstrom": [10.5, 10.5, 30.0], "elements": "O Si Si Si O O O Si O O O Si Si O Si O Si Si Si O Si O O Si O O O Si Si O O O O O Si O O Si O O Si O O O O Si O O Si O O O O Si O Si O O O Si Si O O Si O O O O O O O O Hf O O Hf O O O O Hf O O Hf Hf O Hf O O O Hf O Hf O O O O O Hf O Hf O O O Hf O O Hf O O Hf Hf O O Hf O O O O Hf Hf O O O O Hf O Hf O O Hf O O O Hf O O O Hf O Hf O O Hf O O Tm Tm Tm Tm Tm Tm O O O O O O O Tm Tm O O Tm O O Tm O Tm O Tm O O O", "tags": "111000111110010001101110010110011100010110000011001010110000011100100001212122111212211222111112212121112212111121222211221111222212112222221121111111111111111111111111111111", "positions_angstrom": [[4.454, 2.895, 12.042], [4.766, 4.257, 11.23], [6.376, 7.404, 8.971], [1.159, 3.825, 5.807], [6.919, 7.622, 5.823], [6.469, 1.469, 6.044], [10.161, 4.247, 9.77], [10.067, 4.734, 11.329], [9.069, 0.874, 12.526], [7.888, 10.011, 10.653], [2.431, 7.865, 13.163], [8.874, 3.632, 6.132], [10.361, 4.846, 8.308], [2.842, 1.708, 13.691], [3.841, 4.795, 5.611], [1.033, 4.197, 7.394], [7.846, 0.888, 6.721], [7.222, 0.736, 9.808], [4.559, 9.785, 9.845], [4.77, 3.497, 5.212], [7.213, 5.873, 11.483], [0.818, 5.65, 11.674], [5.932, 1.598, 17.253], [8.081, 8.376, 6.706], [1.217, 0.791, 8.044], [8.778, 5.653, 11.709], [1.856, 8.238, 7.224], [5.366, 2.078, 18.715], [0.844, 10.23, 9.301], [8.982, 2.022, 6.426], [10.392, 9.069, 8.676], [6.381, 4.496, 11.377], [5.336, 8.332, 9.814], [6.724, 6.95, 12.599], [2.26, 1.358, 6.941], [3.602, 4.779, 7.21], [3.718, 9.927, 8.434], [8.34, 2.365, 12.088], [2.317, 4.683, 5.018], [7.637, 2.078, 10.647], [2.281, 1.458, 15.207], [7.567, 8.204, 8.266], [1.594, 2.268, 5.792], [10.159, 4.002, 5.181], [4.715, 6.122, 5.289], [6.066, 3.047, 6.095], [4.073, 9.792, 11.39], [5.616, 0.55, 9.816], [0.318, 7.854, 7.7], [0.245, 6.421, 8.473], [10.335, 0.505, 10.335], [8.157, 9.908, 6.165], [9.76, 8.875, 12.102], [4.162, 3.597, 8.152], [7.454, 2.551, 13.391], [2.658, 7.098, 14.615], [7.372, 3.883, 5.57], [3.384, 2.216, 7.753], [7.768, 0.681, 8.307], [3.17, 9.232, 7.058], [5.41, 7.195, 6.299], [4.217, 4.049, 9.696], [7.08, 6.447, 9.992], [9.342, 10.23, 11.363], [5.585, 6.609, 7.814], [2.811, 0.039, 6.164], [1.762, 9.281, 10.239], [9.612, 7.793, 6.579], [8.996, 4.578, 7.455], [4.389, 8.449, 6.367], [5.712, 3.369, 7.667], [5.794, 9.493, 13.558], [4.107, 0.005, 24.553], [10.314, 8.782, 17.59], [5.58, 0.006, 23.168], [3.071, 0.054, 20.77], [2.815, 8.762, 24.925], [8.1, 7.004, 22.974], [7.538, 10.216, 18.925], [6.861, 8.863, 21.267], [6.31, 2.917, 15.529], [8.103, 3.505, 22.975], [5.178, 4.389, 14.782], [4.107, 3.506, 24.556], [6.691, 5.258, 23.46], [4.026, 8.761, 20.476], [10.461, 7.038, 16.421], [5.574, 7.006, 23.166], [0.008, 1.755, 24.976], [0.008, 8.757, 24.978], [2.77, 4.226, 17.405], [9.463, 1.862, 20.924], [7.987, 3.294, 20.905], [6.986, 1.591, 21.395], [9.119, 5.803, 17.026], [2.854, 0.006, 22.967], [5.255, 8.754, 24.981], [6.698, 7.061, 19.23], [9.359, 3.505, 24.556], [9.976, 10.434, 19.549], [1.441, 5.26, 23.454], [1.718, 1.537, 21.208], [8.198, 10.408, 15.735], [6.837, 7.933, 15.638], [1.444, 1.757, 23.453], [0.323, 7.009, 23.163], [1.933, 7.838, 15.88], [6.694, 1.756, 23.461], [1.946, 10.46, 19.071], [1.505, 3.454, 18.926], [9.023, 10.434, 17.619], [7.969, 7.124, 20.807], [5.579, 3.506, 23.169], [7.197, 5.214, 21.216], [1.444, 8.758, 23.451], [0.328, 0.007, 23.162], [0.006, 5.257, 24.979], [5.253, 5.257, 24.982], [1.448, 5.531, 21.198], [0.556, 5.334, 19.429], [9.357, 7.006, 24.556], [8.105, 10.5, 22.975], [1.79, 7.302, 19.195], [9.684, 6.83, 19.701], [4.746, 0.853, 19.652], [8.336, 0.017, 20.915], [2.852, 3.508, 22.972], [9.362, 0.003, 24.555], [8.066, 5.258, 24.929], [8.068, 1.758, 24.93], [0.51, 1.79, 19.602], [2.812, 5.262, 24.925], [4.236, 3.242, 18.526], [6.627, 3.061, 19.342], [6.693, 8.756, 23.459], [2.848, 7.015, 22.97], [0.327, 3.508, 23.163], [2.816, 1.759, 24.924], [4.104, 7.008, 24.554], [5.256, 1.756, 24.982], [0.307, 8.604, 19.82], [1.637, 8.9, 21.331], [8.066, 8.755, 24.932], [2.964, 7.009, 20.884], [5.438, 1.34, 14.727], [4.136, 5.695, 17.464], [8.564, 3.924, 17.55], [1.03, 7.774, 11.634], [3.369, 3.987, 13.745], [2.672, 9.25, 17.34], [4.654, 0.913, 12.818], [4.705, 7.906, 12.604], [3.045, 0.241, 15.952], [1.176, 5.483, 17.44], [4.735, 8.99, 17.405], [6.57, 4.484, 17.043], [4.045, 5.455, 12.057], [4.284, 7.286, 14.675], [2.256, 5.546, 14.671], [5.625, 6.208, 16.002], [5.746, 8.998, 19.278], [9.331, 8.724, 21.209], [9.74, 7.482, 14.699], [9.226, 1.452, 14.673], [9.411, 4.098, 19.607], [0.683, 1.264, 15.228], [7.961, 8.237, 13.944], [4.268, 5.721, 20.499], [5.79, 9.942, 15.745], [9.712, 1.77, 17.836], [5.59, 5.11, 19.083], [2.685, 2.962, 15.857], [8.295, 2.926, 15.746], [9.674, 3.317, 12.081]]}, "structure_after_r2SCAN": {"cell_angstrom": [10.5, 10.5, 30.0], "elements": "O Si Si Si O O O Si O O O Si Si O Si O Si Si Si O Si O O Si O O O Si Si O O O O O Si O O Si O O Si O O O O Si O O Si O O O O Si O Si O O O Si Si O O Si O O O O O O O O Hf O O Hf O O O O Hf O O Hf Hf O Hf O O O Hf O Hf O O O O O Hf O Hf O O O Hf O O Hf O O Hf Hf O O Hf O O O O Hf Hf O O O O Hf O Hf O O Hf O O O Hf O O O Hf O Hf O O Hf O O Tm Tm Tm Tm Tm Tm O O O O O O O Tm Tm O O Tm O O Tm O Tm O Tm O O O", "tags": "111000111110010001101110010110011100010110000011001010110000011100100001212122111212211222111112212121112212111121222211221111222212112222221121111111111111111111111111111111", "positions_angstrom": [[4.464, 2.984, 11.957], [4.856, 4.345, 11.185], [6.366, 7.412, 8.962], [1.159, 3.825, 5.807], [6.919, 7.622, 5.823], [6.469, 1.469, 6.044], [10.146, 4.226, 9.764], [10.046, 4.772, 11.307], [9.071, 1.002, 12.523], [7.904, 10.06, 10.687], [2.416, 7.796, 12.997], [8.874, 3.632, 6.132], [10.361, 4.846, 8.308], [2.948, 1.514, 13.49], [3.841, 4.795, 5.611], [1.033, 4.197, 7.394], [7.846, 0.888, 6.721], [7.234, 0.754, 9.8], [4.556, 9.798, 9.839], [4.77, 3.497, 5.212], [7.257, 5.945, 11.489], [0.872, 5.572, 11.643], [6.127, 1.291, 17.029], [8.081, 8.376, 6.706], [1.217, 0.791, 8.044], [8.857, 5.845, 11.578], [1.856, 8.238, 7.224], [5.536, 1.745, 18.486], [0.839, 10.24, 9.304], [8.982, 2.022, 6.426], [10.392, 9.069, 8.676], [6.488, 4.52, 11.404], [5.347, 8.361, 9.79], [6.773, 6.996, 12.613], [2.26, 1.358, 6.941], [3.602, 4.779, 7.21], [3.718, 9.927, 8.434], [8.23, 2.421, 12.06], [2.317, 4.683, 5.018], [7.665, 2.122, 10.563], [2.545, 1.217, 15.038], [7.567, 8.204, 8.266], [1.594, 2.268, 5.792], [10.159, 4.002, 5.181], [4.715, 6.122, 5.289], [6.066, 3.047, 6.095], [4.067, 9.788, 11.366], [5.622, 0.573, 9.856], [0.318, 7.854, 7.7], [0.245, 6.421, 8.473], [10.35, 0.532, 10.339], [8.157, 9.908, 6.165], [9.786, 8.988, 12.186], [4.162, 3.597, 8.152], [7.079, 2.449, 13.154], [2.613, 6.987, 14.415], [7.372, 3.883, 5.57], [3.384, 2.216, 7.753], [7.768, 0.681, 8.307], [3.17, 9.232, 7.058], [5.41, 7.195, 6.299], [4.277, 4.099, 9.666], [7.025, 6.448, 9.992], [9.354, 10.313, 11.402], [5.585, 6.609, 7.814], [2.811, 0.039, 6.164], [1.758, 9.271, 10.211], [9.612, 7.793, 6.579], [8.996, 4.578, 7.455], [4.389, 8.449, 6.367], [5.712, 3.369, 7.667], [5.799, 9.498, 13.512], [4.075, -0.263, 24.328], [10.238, 8.38, 17.434], [5.547, -0.262, 22.943], [3.052, -0.195, 20.533], [2.782, 8.495, 24.7], [8.067, 6.736, 22.749], [7.501, 9.897, 18.721], [6.822, 8.569, 21.066], [6.387, 2.916, 15.184], [8.07, 3.237, 22.75], [5.191, 4.396, 14.596], [4.075, 3.238, 24.331], [6.659, 4.99, 23.235], [3.977, 8.523, 20.286], [10.526, 6.663, 16.281], [5.542, 6.739, 22.941], [-0.024, 1.487, 24.751], [-0.025, 8.489, 24.754], [2.933, 3.912, 17.299], [9.452, 1.476, 20.833], [8.062, 2.971, 20.725], [6.952, 1.346, 21.166], [9.514, 5.323, 17.363], [2.822, -0.261, 22.742], [5.223, 8.486, 24.756], [6.767, 6.783, 18.984], [9.327, 3.237, 24.331], [9.956, 10.173, 19.3], [1.408, 4.992, 23.229], [1.678, 1.293, 20.975], [8.475, 10.127, 15.44], [6.777, 7.968, 15.686], [1.412, 1.49, 23.228], [0.291, 6.741, 22.938], [1.786, 7.695, 15.64], [6.662, 1.488, 23.236], [1.944, 10.24, 18.854], [1.579, 3.141, 18.656], [8.983, 10.041, 17.41], [7.975, 6.844, 20.608], [5.547, 3.239, 22.944], [7.226, 4.904, 20.932], [1.411, 8.49, 23.227], [0.296, -0.26, 22.938], [-0.026, 4.989, 24.754], [5.22, 4.989, 24.757], [1.452, 5.269, 20.888], [0.547, 5.018, 19.054], [9.325, 6.738, 24.331], [8.073, 10.232, 22.75], [1.785, 7.126, 18.912], [9.73, 6.488, 19.683], [4.839, 0.54, 19.393], [8.292, -0.268, 20.691], [2.82, 3.24, 22.747], [9.33, -0.264, 24.33], [8.033, 4.99, 24.704], [8.036, 1.49, 24.706], [0.432, 1.576, 19.416], [2.78, 4.994, 24.7], [4.433, 2.942, 18.356], [6.848, 2.745, 19.035], [6.66, 8.488, 23.234], [2.815, 6.748, 22.745], [0.294, 3.24, 22.938], [2.783, 1.491, 24.7], [4.072, 6.74, 24.329], [5.224, 1.488, 24.757], [0.263, 8.315, 19.633], [1.6, 8.643, 21.112], [8.033, 8.488, 24.707], [2.914, 6.725, 20.643], [5.317, 1.385, 14.646], [4.238, 5.433, 17.392], [8.535, 3.476, 17.419], [0.942, 7.74, 11.552], [3.369, 3.86, 13.647], [2.612, 8.95, 17.21], [4.888, 0.943, 12.648], [4.711, 7.888, 12.52], [3.282, -0.044, 15.775], [1.455, 5.252, 17.187], [4.642, 8.648, 17.268], [6.673, 4.346, 16.795], [4.173, 5.612, 11.917], [4.222, 7.236, 14.588], [2.209, 5.441, 14.422], [5.604, 6.175, 15.933], [5.716, 8.681, 19.098], [9.29, 8.483, 21.007], [9.498, 6.976, 14.715], [9.53, 1.281, 14.707], [9.624, 3.526, 19.442], [0.969, 0.984, 15.197], [7.974, 8.309, 14.056], [4.327, 5.54, 20.296], [5.528, 9.929, 15.676], [9.643, 1.413, 17.474], [5.697, 4.827, 18.951], [2.89, 2.744, 15.676], [8.416, 2.89, 15.388], [9.48, 3.459, 12.135]]}, "notes_on_the_results": {"known_limit": "Where our DFT code holds a lanthanide's 4f shell in the core, it uses pslibrary's PAW files with an added f projector. That projector was set by agreement with VASP, so a repeat in VASP isn't wholly independent. "}, "run_times": ["melt and quench of 2 cells with the learned potential PET-MAD, 64 runs (174 atoms): 3,238 to 5,021 s each on 4 vCPUs (AMD EPYC).", "r²SCAN relaxation in our DFT code, 128 runs (174 atoms): 156 to 1,093 s each on 16 vCPUs (AMD EPYC, Intel Xeon).", "HSE06 single point in our DFT code, 4 runs (174 atoms): 609 to 1,750 s each on 16 vCPUs (AMD EPYC, Intel Xeon)."]}